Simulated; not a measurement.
{"formula": "Cu2GaAsSe4", "space_group": "I-42m", "property": "relaxed structure and formation energy", "method": {"name": "r²SCAN", "program": "dft", "known_error": "On compounds other than oxides and halides in our tests, it missed measured formation enthalpies by 0.06 eV per atom and volumes by 1.6% on average. Its competing phases and elements may have used any of our builds. Put on one zero, their energies agreed within 0.13 meV per atom in nine of ten, but about one magnetic run in fifty ended in another state."}, "notes": ["A learned potential took the relaxation's first steps, and DFT finished it. No distortion of lower symmetry was looked for, except any that an order of spins or orbitals brings, so the crystal may be unstable against one.", "The hull is built from a list of measured and predicted phases of these elements, in the same method. Most of those were relaxed by a learned potential and then loosely by DFT, which in a few left the potential's cell as it was.", "In our tests the cohesive energies of 22 transition metals missed by 0.4 eV per atom on average, and a compound carries its elements' errors in proportion.", "Our list of phases has no other structure of this formula, so none was compared.", "r²SCAN puts Cu's and Ag's filled d levels too high, so such a compound's gap is typically 0.6 to 1.1 eV too narrow, and can close."], "caution": "Some of these results are doubtful; see the notes after them.", "structure": {"cell": {"a": 5.71, "c": 11.322}, "sites": [["Cu", "4d", 0, 0.5, 0.25], ["Ga", "2a", 0, 0, 0], ["As", "2b", 0, 0, 0.5], ["Se", "8i", 0.2347, 0.2347, 0.1351]], "relaxed_in": "r²SCAN", "before_relaxation": {"source": "a calculated one from the Alexandria database", "space_group": "I-42m", "cell": {"a": 5.767, "c": 11.464}, "sites": [["Cu", "4d", 0, 0.5, 0.25], ["Ga", "2a", 0, 0, 0], ["As", "2b", 0, 0, 0.5], ["Se", "8i", 0.2364, 0.2364, 0.1353]]}}, "values": {"formation_energy_eV_per_atom": -0.264, "energy_above_hull_meV_per_atom": 114, "cohesive_energy_eV_per_atom": 3.21, "band_gap_eV": 0.12, "gap_is_direct": false, "least_direct_gap_eV": 0.55, "density_g_per_cm3": 5.29, "volume_Å3_per_atom": 23.07, "magnetic_order": "none", "dimensions_of_bonding": 3, "is_polar": false, "nearest_neighbours_Å": {"Cu–Se": 2.4, "Ga–Se": 2.44, "As–Se": 2.63}, "neighbours": {"Cu": "4 Se at 2.40 Å [CuSe₄ tetrahedron, angles 107 to 114°]", "Ga": "4 Se at 2.44 Å [GaSe₄ tetrahedron, angles 102 to 113°]", "As": "4 Se at 2.63 Å [AsSe₄ tetrahedron]", "Se": "2 Cu at 2.40 Å, 1 Ga at 2.44 Å and 1 As at 2.63 Å"}, "lowest_mixture_of_other_formulas": [{"formula": "Cu2GaSe3", "space_group": "Cc", "share_of_atoms": 0.5, "formation_energy_eV_per_atom": -0.463, "structure_is_from": "OQMD"}, {"formula": "As2Se3", "space_group": "P2_1/c", "share_of_atoms": 0.208, "formation_energy_eV_per_atom": -0.141, "structure_is_from": "the Materials Project"}, {"formula": "CuGaSe2", "space_group": "I-42d", "share_of_atoms": 0.167, "formation_energy_eV_per_atom": -0.575, "structure_is_from": "the Materials Project"}, {"formula": "CuAsSe", "space_group": "Pnma", "share_of_atoms": 0.125, "formation_energy_eV_per_atom": -0.172, "structure_is_from": "the Materials Project"}], "energy_above_that_mixture_meV_per_atom": 114}, "notes_on_the_results": {"notes": ["With a gap as narrow as this crystal's, r²SCAN can put the wrong valley lowest, as it does in Ge.", "In a separate calculation of its elastic constants at 0 K, a strain lowered the structure's energy, so it came out mechanically unstable. These values are for it undistorted.", "Through its 4 Se, Cu shares corners with 4 Cu (Cu–Se–Cu 114°), 4 Ga and 4 As. Through its 4 Se, Ga shares corners with 8 Cu and 4 As. Through its 4 Se, As shares corners with 8 Cu and 4 Ga.", "The formation energy is relative to fcc Cu, α-Ga, black As (not its usual form) and trigonal Se.", "The CuAsSe in the mixture lies 3 meV per atom below a measured form, which is in space group Pbcn (COD 1528199).", "No moments survive from a start with parallel spins.", "The band gap is indirect, from the zone-boundary point k = (0.5, 0, 0.5) to the zone-boundary point k = (0, 0, 1). The least direct gap lies at Γ. Here k is in the reciprocal axes of the conventional cell."]}, "run_times": {"relaxation_and_ground_state": ["The learned potential PET-MAD, first guess at the structure, which DFT may not use (8 atoms): 11 s on 4 vCPUs (AMD EPYC).", "r²SCAN single point, 5 runs (8 atoms): from 8 s (75 k-points, light settings) to 17 s (256 k-points) on 4 vCPUs (AMD EPYC), summing to 67 s.", "r²SCAN relaxation (8 atoms, 5×5×5 k-mesh, 5 steps): 17 s on 4 vCPUs (AMD EPYC).", "r²SCAN single point with band energies, 2 runs (8 atoms, 147 k-points): 14 s (bands at 17 k-points) and 20 s (bands at 70 k-points) on 4 vCPUs (AMD EPYC).", "Together these used 8.6 vCPU-minutes."]}}